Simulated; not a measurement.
{"formula": "C9H7FO", "space_group": "P-1", "property": "effective masses", "method": {"name": "r²SCAN+rVV10 without spin–orbit coupling or phonons, as the bare bands' conductivity masses, averaged over each edge's carriers at 300 K", "program": "The DFT code and BoltzTraP2 26.3.1"}, "notes": ["A carrier's mass is the harmonic mean over directions.", "The distance to the next band is the least at one k-point, among the states within 0.1 eV of the edge.", "A density-of-states mass gives the effective density of states at 300 K, and can lie under the conductivity mass where a band isn't parabolic.", "Values are capped at 50 mₑ. A heavier mass is only rough, and the interpolation's noise can make it far too light.", "Coordinates of k are in the reciprocal axes of the conventional cell.", "The remaining notes are on the crystal's structure and ground state.", "In a crystal of molecules, the gap in r²SCAN+rVV10 was typically 35 to 45% narrower than by G₀W₀ in our tests."], "caution": "Some of these results are doubtful; see the notes after them.", "values": {"electron_mass_mₑ": 4.0, "electron_masses_by_direction_mₑ": {"along [110]": 1.4, "at 20° from [1−10]": 25, "at 3° from the normal to the ab plane": "over 50"}, "electron_density_of_states_mass_mₑ": 5.3, "effective_density_of_conduction_states_at_300_K_per_cm3": 3.1e+20, "conduction_bottom_at": "zone-boundary point k = (0.5, −0.5, 0)", "distance_to_the_next_conduction_band_eV": 0.14, "hole_mass_mₑ": "over 50", "hole_masses_by_direction_mₑ": {"at 22° from b": "over 50", "at 25° from [10−1]": "over 50", "at 14° from [111]": "over 50"}, "hole_density_of_states_mass_mₑ": 17, "effective_density_of_valence_states_at_300_K_per_cm3": 1.8e+21, "valence_top_at": "zone-boundary point k = (0.5, −0.5, 0)", "distance_to_the_next_valence_band_eV": 0.11}, "structure": {"cell": {"a": 6.449, "b": 9.21, "c": 12.057, "alpha": 98.82, "beta": 93.98, "gamma": 107.58}, "sites": [["C", "2i", 0.0034, 0.1874, 0.4392], ["C", "2i", 0.0151, 0.4882, 0.7189], ["C", "2i", 0.0484, 0.6868, 0.6121], ["C", "2i", 0.0659, 0.3997, 0.3138], ["C", "2i", 0.1361, 0.9457, 0.8855], ["C", "2i", 0.1606, 0.7173, 0.9829], ["C", "2i", 0.1796, 0.8638, 0.4862], ["C", "2i", 0.2042, 0.4608, 0.685], ["C", "2i", 0.2358, 0.6592, 0.5749], ["C", "2i", 0.2418, 0.0483, 0.8195], ["C", "2i", 0.2377, 0.8407, 0.9132], ["C", "2i", 0.3164, 0.5481, 0.6116], ["C", "2i", 0.3204, 0.7589, 0.494], ["C", "2i", 0.3379, 0.6375, 0.9831], ["C", "2i", 0.4355, 0.8408, 0.8731], ["C", "2i", 0.4385, 0.051, 0.7774], ["C", "2i", 0.4641, 0.0562, 0.1956], ["C", "2i", 0.493, 0.2817, 0.0879], ["H", "2i", -0.0214, 0.9456, 0.9111], ["H", "2i", 0.0057, 0.0924, 0.3732], ["H", "2i", -0.0012, 0.6385, 0.9462], ["H", "2i", 0.1181, 0.8538, 0.3976], ["H", "2i", 0.1664, 0.2306, 0.4876], ["H", "2i", 0.1416, 0.7683, 0.068], ["H", "2i", 0.2092, 0.3814, 0.28], ["H", "2i", 0.2584, 0.3719, 0.7152], ["H", "2i", 0.2839, 0.984, 0.5155], ["H", "2i", 0.2749, 0.5137, 0.9473], ["H", "2i", 0.3128, 0.061, 0.2279], ["H", "2i", 0.4176, 0.6453, 0.0678], ["H", "2i", 0.4629, 0.5285, 0.5829], ["H", "2i", 0.5064, 0.1331, 0.7234], ["O", "2i", 0.3279, 0.3139, 0.1088], ["O", "2i", 0.4752, 0.7581, 0.441], ["F", "2i", 0.0957, 0.6007, 0.2119], ["F", "2i", 0.1446, 0.1513, 0.7917]], "relaxed_in": "r²SCAN+rVV10", "starting_structure": "a measured one from the Crystallography Open Database"}, "ground_state": {"method": "r²SCAN+rVV10", "program": "dft", "energy_above_hull_meV_per_atom": 209, "magnetic_order": "none"}, "notes_on_the_results": {"notes": ["Electrons, whose edge lies at the zone-boundary point k = (0.5, −0.5, 0): 1.45 mₑ along [110], 24.7 at 20° from [1−10] and 99 at 3° from the normal to the ab plane, with a harmonic mean of 4.04. Their density-of-states mass, with all bands and valleys, is 5.30 mₑ. At the edge's own wavevector, the next band lies 0.24 eV higher. Among the states within 0.1 eV of the edge, that vertical distance falls to about 0.14 eV.", "Holes, whose edge lies at the zone-boundary point k = (0.5, −0.5, 0): 61 mₑ at 22° from b, 91 at 25° from [10−1] and 1200 at 14° from [111], with a harmonic mean of 110. Their density-of-states mass, with all bands and valleys, is 17.4 mₑ. At the edge's own wavevector, the next band lies 0.17 eV lower. Among the states within 0.1 eV of the edge, that vertical distance falls to about 0.11 eV.", "HSE06 puts the valence top at zone-boundary point k = (0.5, −0.5, 0.5), so the holes' masses may differ from these.", "The remaining notes are on the crystal's structure and ground state.", "Its volume ends 9% smaller than in the measured structure from which it began. The calculation leaves out thermal and zero-point expansion."], "on_the_method": {"known_error": "We have no test on crystals of molecules or on bands as narrow as its electrons' and holes', whose masses depend strongly on the functional, and whose real carriers often hop as small polarons."}}, "run_times": {"this_property": ["r²SCAN+rVV10 single point with band energies, 5 runs (72 atoms, 18 k-points): from 15 s (bands at 1 k-point) to 3.2 min (bands at 320 k-points) on 16 vCPUs (Intel Xeon), summing to 6.5 min.", "BoltzTraP2, band interpolation and Boltzmann transport (72 atoms, 9 bands, 316 irreducible k-points): 2 s on 4 vCPUs (AMD EPYC).", "Together these used 1.7 vCPU-hours."]}}